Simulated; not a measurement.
{"material": "amorphous Si₆₂Y₃₈ oxide", "family": "silicate glasses and oxynitrides", "design": {"base": "Si", "second": "Y", "second_percent": 38, "third": null, "third_percent": 0, "fourth": null, "fourth_percent": 0, "nitrogen": 0}, "nominal_atomic_percent": {"O": 64.41, "Si": 22.06, "Y": 13.52}, "method": "One cell of this glass, which learned potentials quenched from the melt and DFT then relaxed. One cell's values scatter about the glass's. Springs kept the hot anions from pairing. So fast a quench leaves more disorder than a real glass has, and the composition may really crystallise or unmix. VASP then calculated the cells in r²SCAN+rVV10 at one k-point, without spin. A cell counts as relaxed if no force is over 0.15 eV/Å. A learned potential proposes how the ions follow a strain or a field, and directions in which it slides are pinned. That can leave one cell's modulus a fifth too high. The moduli are Voigt's averages, an upper bound. Neighbours are counted within 1.32 times the cation's usual distance to its three nearest anions, and their means are over the cations. The mean bond length averages each kind of bond's median. The formation energy is from the elements' crystals and molecules, whose runs had their own cutoff and k-meshes, with no correction. The electrons' responses are plain r²SCAN's. The spectrum is of independent electrons on a finer mesh, with the empty bands raised by HSE06's shift. Tauc's line is fitted where α is 30,000 to 200,000 per cm, and no gap is given where it ends well below the cells' lowest transitions. The index is at 633 nm, from ε∞ in a finite field, with that spectrum's dispersion.", "check_against_measurements": {"summary": "Against measurements on dense films and bulk glasses of oxides and oxynitrides, this method's mean error, and its root-mean-square error in a change, were: density 1% low and 5% (45 cases); Young's modulus 18% low and 21% (29 cases); index 1% high and 3% (34 cases); dielectric constant κ 3% low and 37% (76 cases); Tauc gap 13% low and 23% (31 cases, and 1 with no value). Over amorphous materials of all sorts, they were 1% high and 2% for 50 bond lengths, and 1% high and 13% for 53 coordination numbers. No formation energy or thermal conductivity was compared.", "properties": {"density": {"bar": "met", "least_change_taken_as_resolved": "12%"}, "Young's modulus": {"bar": "missed, with an error in a change of 21% (23% among films), against a bar of 11% and 64% for predicting no change", "least_change_taken_as_resolved": "26%"}, "refractive index": {"bar": "missed, with an error in a change of 4.1% among films, against a bar of 3.5% and 19% for predicting no change", "least_change_taken_as_resolved": "7%"}, "dielectric constant κ": {"bar": "missed, with an error in a change of 37% (45% among films), against a bar of 15% and 90% for predicting no change", "least_change_taken_as_resolved": "57%"}, "Tauc gap": {"bar": "missed, with an error in a change of 23%, against a bar of 9% and 39% for predicting no change", "least_change_taken_as_resolved": "26%"}, "mean bond length": {"bar": "missed, with an error in a change of 2.7% among films, against a bar of 2% and 22% for predicting no change", "least_change_taken_as_resolved": "4%"}, "mean coordination number": {"bar": "missed, with an error in a change of 13% (15% among films), against a bar of 10% and 69% for predicting no change", "least_change_taken_as_resolved": "17%"}}}, "atoms_in_the_cell": {"O": 67, "Si": 23, "Y": 14}, "density_g_per_cm3": 3.565, "youngs_modulus_gpa": 83.856, "mean_coordination": 4.919, "mean_bond_length_angstrom": 1.955, "formation_energy_ev_per_atom": -3.294, "bulk_modulus_gpa": 62.904, "shear_modulus_gpa": 32.812, "failures": [], "structure_from_the_learned_potential": {"cubic_cell_side_angstrom": 11.173, "positions_angstrom": {"O": [[4.962, 2.649, 5.098], [2.106, 3.59, 4.482], [10.672, 4.677, 3.948], [1.94, 5.841, 6.678], [4.312, 6.05, 5.462], [2.422, 1.18, 0.881], [8.209, 7.096, 1.078], [5.732, 8.903, 6.14], [8.353, 7.672, 5.891], [10.096, 8.47, 10.206], [6.548, 5.099, 1.566], [0.641, 10.969, 10.933], [4.547, 8.311, 9.268], [4.262, 0.352, 2.484], [3.129, 9.058, 2.389], [2.256, 6.715, 4.159], [4.901, 4.141, 10.865], [3.726, 10.359, 4.767], [0.169, 0.106, 5.614], [4.777, 3.105, 2.083], [9.687, 9.472, 6.844], [9.788, 0.695, 7.525], [10.549, 2.244, 0.364], [10.2, 5.83, 10.173], [4.32, 5.746, 8.848], [8.238, 5.66, 3.441], [9.574, 4.625, 1.429], [6.613, 2.399, 7.288], [0.822, 7.252, 8.733], [6.217, 9.38, 1.129], [7.305, 4.251, 8.846], [2.876, 8.184, 6.516], [3.101, 1.26, 7.001], [10.703, 5.264, 7.524], [4.018, 5.54, 2.009], [8.666, 1.177, 1.792], [10.136, 8.944, 4.306], [0.228, 2.222, 3.627], [8.775, 3.026, 3.464], [7.575, 1.779, 5.019], [9.028, 0.245, 3.956], [6.481, 1.423, 2.872], [6.409, 7.425, 3.069], [10.876, 3.211, 9.137], [6.472, 7.126, 7.862], [4.061, 3.107, 8.769], [10.414, 10.141, 1.953], [7.034, 4.724, 6.12], [11.094, 7.417, 6.184], [2.195, 1.305, 9.448], [3.038, 10.158, 10.336], [0.341, 2.818, 6.55], [6.339, 6.573, 10.396], [1.298, 4.327, 2.072], [1.857, 0.077, 3.415], [7.912, 2.956, 11.04], [9.094, 3.362, 7.076], [5.804, 0.243, 6.051], [0.971, 7.017, 0.268], [0.751, 10.355, 8.087], [7.211, 9.683, 9.616], [6.022, 9.92, 3.809], [8.187, 9.313, 2.616], [8.923, 0.533, 10.511], [5.577, 1.17, 0.337], [4.821, 0.701, 8.989], [2.296, 4.562, 10.246]], "Si": [[2.179, 0.278, 10.773], [3.516, 1.543, 8.488], [5.449, 6.937, 9.134], [0.805, 3.767, 3.496], [10.658, 3.665, 7.622], [3.231, 10.456, 3.165], [8.018, 1.539, 3.297], [9.336, 4.498, 3.004], [6.588, 9.03, 2.628], [5.027, 4.536, 1.268], [7.52, 3.825, 7.318], [6.14, 1.819, 5.789], [5.263, 10.127, 5.229], [5.223, 1.474, 1.875], [9.817, 8.261, 5.726], [11.068, 7.205, 10.234], [0.576, 6.43, 7.285], [10.792, 10.692, 7.006], [7.396, 6.382, 2.235], [3.739, 4.473, 9.651], [9.514, 9.994, 3.252], [8.948, 1.818, 0.35], [2.848, 6.813, 5.669]], "Y": [[9.839, 1.859, 5.471], [5.244, 10.136, 10.508], [6.186, 2.388, 9.699], [10.862, 1.018, 9.439], [2.467, 8.888, 8.485], [0.476, 0.786, 1.847], [7.412, 9.115, 7.611], [4.027, 4.317, 4.108], [1.944, 1.395, 5.256], [0.341, 4.313, 0.045], [2.33, 7.063, 2.067], [8.63, 9.45, 0.198], [6.422, 6.689, 5.679], [8.107, 5.306, 10.741]]}}, "structure_relaxed_by_dft": {"cubic_cell_side_angstrom": 11.134, "positions_angstrom": {"O": [[4.908, 2.415, 5.11], [2.197, 3.604, 4.448], [10.648, 4.657, 3.993], [1.931, 5.816, 6.687], [4.273, 6.04, 5.431], [2.385, 1.274, 0.883], [8.187, 7.069, 1.085], [5.605, 8.766, 6.103], [8.315, 7.663, 5.846], [10.059, 8.472, 10.166], [6.543, 5.05, 1.574], [0.632, 10.964, 10.901], [4.534, 8.3, 9.201], [4.229, 0.29, 2.413], [3.173, 8.937, 2.42], [2.149, 6.728, 4.182], [4.871, 4.115, 10.837], [3.701, 10.398, 4.757], [0.209, 0.151, 5.579], [4.808, 3.037, 2.097], [9.617, 9.507, 6.766], [9.751, 0.76, 7.466], [10.507, 2.27, 0.358], [10.153, 5.828, 10.137], [4.331, 5.721, 8.789], [8.205, 5.63, 3.464], [9.565, 4.618, 1.456], [6.612, 2.324, 7.283], [0.828, 7.26, 8.724], [6.179, 9.331, 1.119], [7.255, 4.244, 8.778], [2.827, 8.176, 6.496], [3.07, 1.173, 6.978], [10.625, 5.305, 7.509], [4.038, 5.456, 2.093], [8.653, 1.185, 1.788], [10.131, 8.887, 4.26], [0.306, 2.267, 3.582], [8.743, 3.007, 3.484], [7.567, 1.702, 5.02], [9.058, 0.232, 3.927], [6.47, 1.317, 2.88], [6.374, 7.377, 3.066], [10.779, 3.232, 9.097], [6.496, 7.113, 7.838], [4.052, 3.099, 8.703], [10.354, 10.083, 1.887], [6.84, 4.619, 6.032], [11.06, 7.442, 6.197], [2.181, 1.333, 9.413], [3.03, 10.164, 10.334], [0.353, 2.883, 6.516], [6.289, 6.558, 10.381], [1.305, 4.478, 2.091], [1.821, 0.011, 3.35], [7.865, 2.996, 11.028], [9.036, 3.416, 6.978], [5.882, 0.093, 6.127], [0.96, 6.986, 0.276], [0.71, 10.343, 8.064], [7.183, 9.662, 9.554], [5.975, 9.86, 3.811], [8.137, 9.277, 2.622], [8.849, 0.59, 10.44], [5.604, 1.139, 0.326], [4.806, 0.698, 8.954], [2.286, 4.566, 10.187]], "Si": [[2.167, 0.33, 10.753], [3.501, 1.535, 8.446], [5.441, 6.923, 9.086], [0.869, 3.827, 3.5], [10.591, 3.703, 7.581], [3.21, 10.366, 3.132], [8.005, 1.5, 3.303], [9.32, 4.48, 3.029], [6.542, 8.981, 2.62], [5.02, 4.477, 1.288], [7.447, 3.797, 7.249], [6.149, 1.685, 5.814], [5.21, 10.034, 5.226], [5.229, 1.41, 1.866], [9.783, 8.255, 5.697], [11.027, 7.203, 10.204], [0.576, 6.439, 7.284], [10.744, 10.704, 6.956], [7.377, 6.341, 2.239], [3.735, 4.458, 9.6], [9.493, 9.931, 3.213], [8.907, 1.85, 0.349], [2.806, 6.795, 5.655]], "Y": [[9.862, 1.916, 5.405], [5.224, 10.099, 10.465], [6.191, 2.363, 9.664], [10.809, 1.047, 9.395], [2.458, 8.929, 8.445], [0.433, 0.793, 1.838], [7.333, 9.159, 7.534], [4.176, 4.22, 4.198], [2.022, 1.359, 5.171], [0.347, 4.331, 0.053], [2.298, 6.933, 2.09], [8.582, 9.43, 0.185], [6.395, 6.665, 5.65], [8.066, 5.302, 10.68]]}}, "run_times": ["melt and quench on the learned potential PET-MAD-S 1.6 (with VASP's single points, to correct its pressure), 6 runs (101 to 104 atoms): 5,848 to 7,260 s each on 4 vCPUs (AMD EPYC).", "r²SCAN+rVV10 relaxation in VASP, 6 runs (101 to 104 atoms): 310 to 697 s each on 16 vCPUs (AMD EPYC, Intel Xeon).", "r²SCAN response to a field in VASP, 4 runs (101 to 104 atoms): 785 to 3,146 s each on 16 vCPUs (AMD EPYC, Intel Xeon).", "r²SCAN+rVV10 force constants in VASP, 4 runs (101 to 104 atoms): 428 to 720 s each on 16 vCPUs (AMD EPYC, Intel Xeon).", "r²SCAN+rVV10 elastic constants in VASP, 6 runs (101 to 104 atoms): 620 to 1,858 s each on 16 vCPUs (AMD EPYC, Intel Xeon).", "HSE06 levels in VASP, 4 runs (101 to 104 atoms): 179 to 413 s each on 16 vCPUs (AMD EPYC, Intel Xeon).", "r²SCAN optical spectrum in VASP, 4 runs (101 to 104 atoms): 602 to 915 s each on 16 vCPUs (AMD EPYC, Intel Xeon).", "r²SCAN response to a field in VASP (again, by damped steps, as the Born charges had missed their sum rule) (104 atoms): 1,609 s on 16 vCPUs (Intel Xeon)."]}